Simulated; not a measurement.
{"formula": "PbCdNiF6", "space_group": "P-31c", "property": "magnetic ground state among collinear orders", "method": {"name": "r²SCAN+U (U = 2.4 eV on Ni)", "program": "dft", "known_error": "On oxides and halides with a U in our tests, it told rightly whether a magnet has a net moment or is an antiferromagnet in 158 of 184, missed measured ordered moments by 0.3 μB on average, and gave an order to 10 of 11 that really have none. Its competing phases and elements may have used any of our builds. Put on one zero, their energies agreed within 0.13 meV per atom in nine of ten, but about one magnetic run in fifty ended in another state."}, "notes": ["The moments are spins alone, and a site's is that within a sphere whose radius is about 0.4 of its atom's shortest bond.", "The values with spin–orbit coupling rest on a further run, with no atom moved and the spins started along c. All the others leave it out.", "In our tests on five chlorides and bromides, the gap in r²SCAN with a U was up to 1.5 eV too narrow. We have tested no fluoride, whose gap may be several eV too narrow.", "With spin–orbit coupling a gap in r²SCAN+U is usually too narrow, so it needn't be nearer the real one than the gap without."], "caution": "Some of these results are doubtful; see the notes after them.", "values": {"magnetic_order": "antiferromagnetic", "kind_of_order_is_decided_in_this_method": true, "net_moment_μB_per_formula_unit": 0.0, "site_moments_μB": {"Ni": [1.75, -1.75]}, "with_spin_orbit": {"sizes_of_spin_moments_μB": {"Ni": 1.75}}, "without_it_on_the_same_k_points": {"sizes_of_spin_moments_μB": {"Ni": 1.75}}, "list_of_orders": [{"order": "the ground state's order (spins opposed in 2/3 of the Ni–Ni pairs at 5.59 Å and 1/3 at 6.06 Å)", "energy_meV_per_magnetic_atom": -0.6}, {"order": "spins opposed in 2/3 of the Ni–Ni pairs at 5.59 Å and half at 6.06 Å", "energy_meV_per_magnetic_atom": -0.4}, {"order": "spins opposed in none of the Ni–Ni pairs at 5.59 Å and all at 6.06 Å", "energy_meV_per_magnetic_atom": -0.3}, {"order": "spins opposed in none of the Ni–Ni pairs at 5.59 Å and half at 6.06 Å", "energy_meV_per_magnetic_atom": -0.2}, {"order": "parallel spins", "energy_meV_per_magnetic_atom": 0}]}, "structure": {"cell": {"a": 5.589, "c": 10.257}, "sites": [["Pb", "2b", 0, 0, 0], ["Cd", "2c", "1/3", "2/3", 0.25], ["Ni", "2d", "2/3", "1/3", 0.25], ["F", "12i", 0.0293, 0.3731, 0.6405]], "relaxed_in": "r²SCAN+U (U = 2.4 eV on Ni)", "starting_structure": "a calculated one from the Alexandria database"}, "ground_state": {"method": "r²SCAN+U", "program": "dft", "energy_above_hull_meV_per_atom": 45}, "notes_on_the_results": {"notes": ["By their coarse meshes of k-points, the list's energies can be several meV off.", "The lowest orders that were compared lie within 1 meV per magnetic atom of each other, so in this method the crystal would order only below about 10 K, if at all, unless other pairs of spins couple more strongly.", "Spins are opposed in 2/3 of the Ni–Ni pairs at 5.59 Å and in 1/3 at 6.06 Å. The spins form (100) layers 1.6 to 3.2 Å apart, two up and two down.", "This is the lowest state found from seven collinear starts. The list's distances and energies, per Ni, are from rougher runs with fewer k-points, on the structure relaxed from parallel spins. With the full k-points, and relaxed only where that promised a gain, this state lies 0.6 meV per Ni below parallel spins. Relaxing this order promised next to no gain, so its structure is the one to which the parallel start relaxed. The list leaves out further states, from −0.2 up.", "The ground state's band edges weren't searched for again with spin–orbit coupling, so its gap with that may be too wide."]}}